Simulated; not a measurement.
{"what": "the N 1s and O 1s XPS lines at a defect", "defect": "interstitial H", "place": "0.1 Å into the amorphous SiO₂ from interface 2, the N face, (000-1), of GaN under SiO₂", "stack": "SiO₂ on the polar faces of GaN", "series": ["XPS lines: interstitial H in a stack of SiO₂ on the polar faces of GaN, by its depth at interface 2, the N face, (000-1), of GaN under SiO₂"], "model": "The clean cell has 266 atoms and is 11.5 × 11.5 Å in the plane. It repeats 12 Å of GaN and 13 Å of amorphous SiO₂, with no vacuum. In the plane the GaN has r²SCAN's lattice constant (a = 3.184 Å). The film is one small, fully bonded network of about 2.3 g/cm³, which stands in for the glass. Interface 1 has 12 Ga–O bonds to the film. Interface 2 has seven N–Si and four N–Ga bonds to the film, with four Ga atoms in the film beside it. Both faces' bonding was chosen by counting electrons, to fill every bond and to offset the crystal's polarisation. The cell has one threefold Ga atom and three threefold O atoms. The cell is one of 48 networks that were annealed by switching bonds under a model of springs, with six H atoms on chosen sorts of site. The learned potential PET-MAD relaxed the lowest, and r²SCAN chose among eight for a low energy, a clean gap, a small field in the channel and a usual density. The cell was aged until 47 anneals and pushes with PET-MAD proposed nothing that r²SCAN put 0.01 eV lower. r²SCAN then relaxed its atoms and its period. A real interface has many local structures, and this is only one.", "method": "XPS binding energies by ΔSCF in VASP 6.6.1, with plane waves to 420 eV and PAW potentials, in the screened hybrid HSE06, the meta-GGA r²SCAN and the GGA PBEsol, each self-consistent. A binding energy is the total energy with one core electron taken from one atom, less the ground state's, with the atoms held. The valence electrons relax about the hole. The hole is spherical and has no spin, and the other core electrons are frozen, so there are no multiplets, spin–orbit splittings, satellites or widths. The structures were relaxed beforehand in our DFT code's HSE06. The runs have the one k-point (¼, ¼, ¼). The electron leaves the cell, and the hole's periodic images are removed by this study's own solution of Komsa and Pasquarello's model, with the layers' calculated optical permittivities. That leaves a lone hole at its nearest interface, with the thick layer on each side going on for ever, and with any layer of under 8.5 Å between them as it is. No layer has free carriers. The defect has the lowest form that a search found near its site, from starts that were built by rule or proposed by learned potentials. It's named as it was built, and its bonds show what it became. Only a few of the added and near atoms have a hole. Most near ones were picked for a bond to an added atom or for the largest change of their potential in our DFT code, so they aren't typical. Each charge has the spin that a search for lower electronic states found in our DFT code, and keeps it with the hole. Of the charges that stayed at the defect, those given are up to three that HSE06 has lowest as the Fermi level crosses the gap of GaN, with the one at its top, and the neutral one of a bare O vacancy. None under −4 was tried, and those over +4 only for some impurities and added protons. The defect's own images are removed by that model too, with static permittivities, and its cell is lined up with the clean stack at the far atoms. The PAW files are Ga_d, H, N, O and Si_GW. VASP's warning from BRMIX comes once, as a charged cell's run starts from neutral atoms' densities, and is harmless there. Where mixing didn't settle, a run went on by direct minimisation, and any error from FEXCP is that first try's.", "known_errors": "Against measurements, this study's HSE06 values (r²SCAN's at metals) were off on average by 0.32 eV (28.4%) in 55 shifts of atoms at interfaces or defects (with the right sign in 50 of the 51 of 0.3 eV or more), 0.33 eV (12.1%) in 16 shifts between layers (with the right sign in 16 of the 16 of 0.3 eV or more) and 0.42 eV (42% of a typical shift of 1 eV) in 38 lines counted from another element's or from a metal's Fermi level. Our marks are 25% with nine right signs in ten for each of the first two groups, and 0.5 eV for the third. By those, the first misses. Without GeO₂'s values, whose miss led us to change Ge's PAW file, the first group was 0.29 eV (26.6%) off, and the first misses. 49 more measured values have no calculated one. A measured peak's assignment to a bonding is itself often inferred, and some were measured on another shell, as Ga's and Ge's 3d. Of the shifts in the first two groups, O's 12 were 0.50 eV (32.1%) off. As a test of the frozen core, HSE06's shifts between gas molecules were set against all-electron ΔSCF in PySCF: N 1s was, on average over 5 shifts, 0.07 eV (2%) off; O 1s was, on average over 15 shifts, 0.02 eV (1%) off. In r²SCAN, a cell of twice the area moved six shifts in three clean stacks by up to 0.04 eV (4% of a shift of 1 eV), and a 4 × 4 mesh of k-points by up to 0.01. A shift between two layers includes this model's interface dipole. Its error can only be judged from the band offsets, which have the functional's own error too. In our DFT code's HSE06 its barrier for holes from GaN into amorphous SiO₂, at its (0001) face, is 1.16 eV (53%) under the median of 4 laboratories' measurements, which span 1.4 eV. In our DFT code's HSE06 its barrier for holes from GaN into amorphous SiO₂, at its (000-1) face, is 1.60 eV (60%) under the median of 2 laboratories' measurements, which span 1.1 eV. Over this study's defects the size checks average 0.02, 0.03 and 0.07 eV at charges 0, ±1 and ±2 (about 9, 3 and 6% of the initial-state changes), though far-reaching forms have none. At ±3 and ±4, where few have one, the correction for the defect's images averages 0.4 eV (25%). No higher charge has one, so those are the least sure. ", "conventions": "A shift is positive where the binding energy is higher, and counts from a layer's mean line in the clean stack: N 1s from that of the GaN and O 1s from that of the amorphous SiO₂. A mean line is that of the layer's regular inner atoms, with their mean initial state and the mean screening of up to three of them. A shift's initial-state part is that of the core's Kohn–Sham level in the ground state, and its final-state part is the rest, which comes from how the hole is screened. Each binding energy is calculated as a difference from the same line in a gas, and put on an absolute scale by the measured N 1s at 405.56 eV in NH₃ (as given in Huang, J. Chem. Theory Comput., 20, 7990, 2024) and O 1s at 539.9 eV in H₂O (as given in Huang, J. Chem. Theory Comput., 20, 7990, 2024). A shift uses no measured value. The valence edge of GaN is its bulk's, at the layer's middle in the clean stack, in each functional's own bands, and a crystal's includes spin–orbit coupling. Its distance from this cell's last filled level is our DFT code's, with r²SCAN's for PBEsol. A measurement from the Fermi level is higher by that level's height over the edge. An IAO charge is an atom's charge in our DFT code's intrinsic atomic orbitals, in HSE06, without the hole. Atoms keep their numbers in the clean stack. A depth counts from the plane that divides two layers, which an interface's own atoms can lie on either side of. Interface 1 is the Ga face, (0001), of GaN under SiO₂. Interface 2 is the N face, (000-1), of GaN under SiO₂. Added atoms follow the last. A change is an atom's binding energy with the defect, less its own in the clean stack. Places in Å count from the defect's centre, with z across the layers. In the model of the images the defect is three Gaussian charges of either sign, at that centre and 4 Å above and below it, which add up to its own and are fitted to the far atoms' levels. A size check is what a cell of twice the area, relaxed again, would add to a line's initial-state part, going by the potential at that atom in our DFT code's HSE06. The values don't include it.", "mean_lines_of_the_clean_stack": [{"line": "N 1s", "layer": "GaN", "inner_atoms": 45, "of_which_a_hole_counts_in_the_mean": 1, "shift_eV": "the zero", "N 1s binding energy from the valence edge of GaN, eV": {"HSE06": 395.29, "r²SCAN": 395.77, "PBEsol": 396.26}, "standard_deviation_of_their_initial_state_shifts_in_PBEsol_eV": 0.08, "slope_of_the_layer's_initial_state_shifts_along_z_in_PBEsol_eV_per_nm": -0.02, "part of the line that is screening by the other layers, in the continuum model, eV": 0.05}, {"line": "O 1s", "layer": "amorphous SiO₂", "inner_atoms": 36, "of_which_a_hole_counts_in_the_mean": 3, "shift_eV": "the zero", "O 1s binding energy from the valence edge of GaN, eV": {"HSE06": 529.62, "r²SCAN": 530.25, "PBEsol": 530.56}, "standard_deviation_of_their_initial_state_shifts_in_PBEsol_eV": 0.16, "slope_of_the_layer's_initial_state_shifts_along_z_in_PBEsol_eV_per_nm": 0.08, "part of the line that is screening by the other layers, in the continuum model, eV": -0.13}], "the_same_atoms_in_the_clean_stack": [{"atom": "N6", "place": "0.4 Å into the GaN from interface 2", "bonds_angstrom": {"Si179": 1.903, "Ga22": 1.982, "Ga24": 1.996, "Ga21": 2.013}, "iao_charge": -0.87, "N 1s shift, eV": {"HSE06": 0.52, "r²SCAN": 0.51, "PBEsol": 0.47}, "parts_of_PBEsol's_shift_eV": {"initial_state": 0.35, "final_state": 0.12}}, {"atom": "O216", "place": "1.3 Å into the amorphous SiO₂ from interface 2", "bonds_angstrom": {"Si205": 1.61, "Si179": 1.634}, "bond_angles_degrees": [148], "iao_charge": -0.9, "O 1s shift, eV": {"HSE06": -0.28, "r²SCAN": -0.28, "PBEsol": -0.27}, "parts_of_PBEsol's_shift_eV": {"initial_state": 0.34, "final_state": -0.61}}], "with_the_defect": [{"charge": "+1", "net_spin_moment_mu_B": 0, "Fermi levels at which our DFT code's HSE06 has it lowest of the charges that stayed at the defect, in eV over the valence edge of GaN where that layer comes nearest, in a gap of 3.21 eV": [0.0, 3.21], "place": "0.1 Å into the amorphous SiO₂ from interface 2", "new_bonds_angstrom": {"N6–H267": 1.01, "Si179–O212": 1.79}, "broken_bonds_angstrom": {"N6–Si179": 3.57}, "atoms_with_a_hole": [{"atom": "N6", "which": "bonded to the added H", "place": "0.9 Å into the GaN from interface 2", "bonds_angstrom": {"H267": 1.014, "Ga22": 1.928, "Ga24": 1.944, "Ga21": 1.947}, "iao_charge": -0.82, "N 1s shift, eV": {"HSE06": 1.22, "r²SCAN": 1.25, "PBEsol": 1.12}, "parts_of_PBEsol's_shift_eV": {"initial_state": 0.52, "final_state": 0.6}, "change_eV": {"HSE06": 0.7, "r²SCAN": 0.74, "PBEsol": 0.65}, "parts_of_PBEsol's_change_eV": {"initial_state": 0.17, "final_state": 0.48}, "size_check_eV": -0.01}, {"atom": "O216", "which": "2.4 Å from the defect's centre", "place": "1.5 Å into the amorphous SiO₂ from interface 2", "bonds_angstrom": {"Si179": 1.597, "Si205": 1.642}, "bond_angles_degrees": [156], "iao_charge": -0.9, "O 1s shift, eV": {"HSE06": 1.16, "r²SCAN": 1.14, "PBEsol": 1.07}, "parts_of_PBEsol's_shift_eV": {"initial_state": 1.57, "final_state": -0.5}, "change_eV": {"HSE06": 1.44, "r²SCAN": 1.42, "PBEsol": 1.34}, "parts_of_PBEsol's_change_eV": {"initial_state": 1.24, "final_state": 0.1}, "size_check_eV": 0.01}], "near_atoms_angstrom": {"H267": [0.0, 0.0, 0.0], "N6": [-0.04, 0.03, 1.01], "O246": [1.37, -1.46, -1.11], "O216": [-0.84, 1.78, -1.35], "Ga24": [1.75, 0.58, 1.53], "Ga21": [-0.53, -1.78, 1.55], "Ga22": [-1.38, 1.32, 1.54], "Si179": [-1.1, 0.57, -2.35], "O164": [-2.01, -0.58, -1.78], "Si206": [2.84, -0.84, -0.89], "O249": [0.27, 0.1, -3.1], "Si209": [0.86, -2.98, -0.9], "N11": [3.03, -0.75, 0.88], "O160": [2.79, 0.53, -1.62], "N5": [0.8, -3.05, 0.9], "N3": [-2.27, -2.24, 0.83], "N12": [2.2, 2.33, 0.8]}, "PBEsol's initial-state changes of the near atoms' lines, with no hole, eV": {"N6 1s": 0.17, "O246 1s": 0.11, "O216 1s": 1.24, "Ga24 2p": 0.2, "Ga21 2p": 0.19, "Ga22 2p": 0.34, "Si179 2p": 1.08, "O164 1s": 1.17, "Si206 2p": 0.23, "O249 1s": 1.12, "Si209 2p": 0.28, "N11 1s": 0.28, "O160 1s": 0.31, "N5 1s": 0.29, "N3 1s": 0.51, "N12 1s": 0.35}}], "agreement_of_the_functionals_on_the_changes": {"margin": 0.1, "all methods": {"on_each_atom's_sign": {"agree": 2, "disagree": 0}, "on_each_pair's_order": {"agree": 1, "disagree": 0}}, "r²SCAN against HSE06": {"on_each_atom's_sign": {"agree": 2, "disagree": 0}, "on_each_pair's_order": {"agree": 1, "disagree": 0}, "mean_difference": 0.01, "mean_absolute_difference_as_percent_of_the_mean_size": 2.8, "mean_absolute_difference_in_changes_between_atoms_as_percent_of_their_mean_size": 8.1}, "PBEsol against HSE06": {"on_each_atom's_sign": {"agree": 2, "disagree": 0}, "on_each_pair's_order": {"agree": 1, "disagree": 0}, "mean_difference": -0.075, "mean_absolute_difference_as_percent_of_the_mean_size": 7.0, "mean_absolute_difference_in_changes_between_atoms_as_percent_of_their_mean_size": 6.8}}, "median minutes for one hole on 32 CPUs, with each functional starting from the last one's orbitals": {"PBEsol": 5.2, "r²SCAN": 5.6, "HSE06": 46.9}, "run_times": ["single points of the ground state in VASP, in PBEsol, then r²SCAN, then HSE06, 2 runs (266 to 267 atoms): 4,218 to 4,304 s each on 32 vCPUs (Intel Xeon).", "single points with a core hole in VASP, in PBEsol, then r²SCAN, then HSE06, 8 runs (266 to 267 atoms): 2,601 to 5,649 s each on 32 vCPUs (AMD EPYC, Intel Xeon)."]}